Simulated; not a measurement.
{"material": "amorphous SiO₂/largely crystalline HfO₂ with an oxide layer of 50% Gd and 50% P", "family": "dipole layers between amorphous silica and largely crystalline hafnia", "design": {"dopant": "P", "codopant": "Gd", "share": 50}, "added_cations_1e14_per_cm2": {"Gd": 3.63, "P": 3.63}, "method": "Learned potentials made this structure. NEP89 quenched the two films, and PET-MAD relaxed them, and then, with every mass set to 25 u, melted the middle of the stack at 5000 K, held it at 3200 K for 4.5 ps, cooled it to 1400 K in 9 ps and then to 100 K, and relaxed it. r²SCAN in VASP at 420 eV (PAW, Γ point, dipole correction) then relaxed it for up to 12 steps, towards 0.12 eV/Å. Atoms tagged 0 stayed where the potentials put them, and those tagged 2 moved as one body. A threshold shift is the vacuum step of a blank, which is the same stack with a layer of HfO₂, less this stack's. The learned potential is poor for open 4f shells, so it melted Y in place of Gd, and only the DFT relaxation tells the two apart. There Gd is trivalent, with its 4f electrons held in the core, so their levels are left out of the gap. In trials with P alone, no chain of bonds joined the silica to the hafnia in 3 of 16 cells. The shift of such a cell is that of two separate faces with the oxide between them, and not of a bonded gate stack. Our DFT code has no PAW file of Eu, Gd or Yb with 4f in the core, so VASP calculated these cells. The undoped ones are our DFT code's.", "check_against_measurements": "This method missed its check: for six elements, differences between mean shifts were 0.32 V off, where 0.25 was allowed and predicting no change gives 0.44. That supports a large change's direction, and not its size. The other quantities are unchecked. Measured with Gd alone, in other stacks: about −0.35 V from a cap of unknown dose, though +0.11 V without the gate's silicon overlayer (Caraveo-Frescas et al., Applied Physics Letters, 2012). No measured shift was compared for P.", "limits": "There is no silicon channel, gate metal or fixed charge, and the layer was put at the interface by hand. The potentials have no explicit long-range electrostatics. PET-MAD's energies favour large dipoles more than r²SCAN's do, so it probably exaggerates differences between layers. The slab's free faces can set its gap. The melt's height is fixed by an assumed volume for each oxide, which the added thickness mostly repeats.", "note": "This is one small glass. Its step scatters from glass to glass by 0.6 to 1.2 V, depending on the layer, so only the mean of many is a prediction. A state's shares are of its weight inside VASP's PAW spheres, and another division would give other shares.", "zero_of_the_shifts": "The blank only adds HfO₂ to HfO₂, which should shift nothing, yet its vacuum step lies 0.26 ± 0.05 V from that of the stack with no layer, for an unknown cause. So the zero of these shifts is unsure by about that much, and those from the blank were mostly more negative than the measured ones.", "threshold_shift_of_all_cells_V": {"mean": -0.364, "standard_error": 0.089, "cells": 127, "mean_from_the_stack_with_no_layer": -0.092}, "r2SCAN": {"vacuum_step_hafnia_less_silica_eV": -2.704, "slab_gap_eV": 1.406, "highest_filled_state_shares": {"O": 0.98, "Si": 0.02, "Hf": 0.0, "P": 0.0, "Gd": 0.0}, "lowest_empty_state_shares": {"O": 0.16, "Si": 0.0, "Hf": 0.82, "P": 0.0, "Gd": 0.03}, "threshold_shift_V": 0.913, "largest_force_left_eV_per_angstrom": 0.267, "dopants": {"Gd": {"effective_coordination_number": 4.79, "oxygen_bond_angstrom": 2.264, "share_of_its_oxygens_on_Si": 0.3, "share_of_its_oxygens_on_Hf": 0.5}, "P": {"effective_coordination_number": 3.96, "oxygen_bond_angstrom": 1.536, "share_of_its_oxygens_on_Si": 0.0, "share_of_its_oxygens_on_Hf": 0.62}}, "Si_O_Si_bridges": 45, "oxygens_on_one_Si": 6, "O_O_bonds": 0}, "structure_from_the_learned_potentials": {"cell_angstrom": [10.5, 10.5, 30.0], "elements": "O O Si O Si O Si O O O O Si O Si O O Si O O O O O O Si O O O O Si O O O Si Si Si O O Si O O Si O Si O O Si Si O O Si O Si Si O Si Si O O O O O O O O O O O Si O O Si Si Hf O O Hf O Hf Hf O O O O O O Hf O Hf O O O O O Hf Hf O Hf Hf O O Hf Hf O O Hf Hf Hf O O Hf O Hf O O O O O O Hf Hf O O O Hf O Hf O O O O O O O O O O O O Hf O O O Hf Hf O O O O O O O O P Gd O O O Gd O P O P Gd Gd O O O P", "tags": "111000110001001010101111110011110111101001001100010100001011100110110101222222112212222211212222122111211211212111222212121211211121111121121121111111111111111111111111", "positions_angstrom": [[7.219, 2.971, 10.615], [3.361, 5.751, 10.094], [0.429, 6.19, 10.999], [10.055, 2.446, 9.19], [4.059, 4.326, 6.24], [10.076, 6.903, 8.031], [3.219, 6.324, 11.576], [8.739, 2.964, 12.862], [9.13, 8.247, 6.153], [6.52, 6.773, 7.994], [8.006, 0.011, 6.085], [4.388, 8.948, 10.843], [5.602, 4.932, 6.174], [1.937, 6.441, 5.932], [1.1, 7.305, 10.004], [5.473, 0.71, 6.822], [6.073, 5.583, 12.095], [7.048, 4.171, 8.226], [8.305, 9.046, 12.203], [9.766, 10.467, 7.938], [9.014, 0.418, 10.45], [5.556, 8.121, 10.143], [3.513, 9.679, 9.707], [3.381, 0.808, 9.652], [4.797, 3.622, 9.694], [9.644, 6.714, 11.845], [3.003, 5.303, 5.394], [2.064, 6.485, 7.557], [9.499, 10.124, 11.782], [4.58, 2.273, 16.651], [2.074, 3.498, 9.618], [7.043, 6.825, 12.483], [3.913, 1.186, 6.666], [8.25, 7.528, 11.631], [6.372, 3.997, 9.684], [4.851, 9.944, 12.078], [1.693, 6.062, 12.157], [9.46, 9.825, 6.448], [6.379, 5.406, 10.513], [7.665, 1.368, 8.279], [1.809, 9.397, 6.189], [8.048, 7.673, 10.02], [6.841, 5.403, 7.171], [6.835, 9.361, 8.198], [0.411, 9.426, 11.742], [0.502, 3.769, 9.054], [6.793, 7.977, 9.053], [0.389, 10.054, 5.664], [3.007, 0.001, 5.957], [5.023, 1.076, 11.934], [3.948, 2.685, 5.948], [3.398, 4.334, 9.271], [1.074, 7.456, 8.392], [0.328, 6.162, 5.627], [9.141, 1.09, 8.954], [9.542, 6.713, 6.505], [3.84, 1.906, 12.683], [3.537, 4.511, 7.72], [4.837, 1.241, 10.327], [6.455, 1.516, 12.633], [0.457, 4.256, 7.578], [3.166, 1.264, 8.112], [1.465, 8.93, 7.752], [1.245, 3.087, 12.52], [3.346, 7.972, 11.676], [2.218, 7.992, 5.427], [1.518, 0.846, 13.401], [7.291, 2.931, 12.234], [8.254, 5.712, 6.392], [2.257, 1.168, 10.786], [6.946, 0.243, 7.328], [2.231, 1.827, 12.297], [9.866, 8.772, 24.169], [2.862, 2.274, 22.6], [8.111, 4.678, 24.596], [8.115, 0.864, 23.08], [9.861, 2.276, 22.597], [4.613, 0.864, 23.084], [2.594, 3.307, 16.954], [8.023, 1.443, 20.929], [2.863, 7.522, 22.584], [1.114, 9.916, 24.601], [8.646, 8.699, 15.146], [8.117, 9.92, 24.602], [9.865, 4.995, 22.781], [6.365, 8.773, 24.173], [6.363, 10.249, 22.791], [1.116, 6.11, 23.064], [2.362, 3.97, 15.213], [8.552, 5.674, 20.748], [4.611, 9.92, 24.606], [10.088, 10.376, 19.574], [9.869, 7.522, 22.581], [2.865, 3.528, 24.182], [6.364, 3.531, 24.177], [8.112, 2.234, 24.553], [2.562, 2.967, 20.654], [9.863, 3.529, 24.179], [9.866, 10.249, 22.785], [3.33, 9.631, 14.892], [0.227, 5.433, 19.301], [10.362, 2.304, 13.796], [4.616, 2.232, 24.557], [9.738, 2.125, 18.355], [6.084, 7.839, 20.488], [1.114, 0.863, 23.079], [9.898, 1.782, 20.35], [1.207, 6.216, 21.002], [1.114, 7.474, 24.539], [9.875, 8.588, 20.508], [1.115, 4.672, 24.597], [9.266, 3.343, 16.86], [10.016, 3.882, 15.078], [2.608, 1.998, 18.937], [6.364, 4.996, 22.776], [8.117, 7.48, 24.535], [6.36, 2.275, 22.597], [2.866, 4.993, 22.783], [2.907, 7.285, 20.389], [8.115, 6.113, 23.062], [2.04, 1.406, 16.289], [4.616, 4.677, 24.598], [7.886, 8.671, 20.611], [2.864, 8.771, 24.172], [1.362, 1.129, 20.994], [2.972, 10.431, 19.974], [1.11, 2.229, 24.554], [1.692, 8.921, 20.427], [2.137, 6.04, 18.815], [4.06, 7.291, 18.382], [6.366, 7.526, 22.583], [3.851, 4.847, 17.542], [0.616, 3.629, 20.318], [2.856, 10.016, 18.012], [4.462, 1.022, 20.946], [0.709, 4.243, 17.472], [4.618, 7.479, 24.535], [4.399, 8.949, 20.326], [5.985, 2.394, 20.486], [2.864, 10.247, 22.788], [8.778, 4.898, 18.4], [4.414, 3.609, 20.557], [4.615, 6.112, 23.062], [3.652, 0.244, 16.355], [9.489, 1.431, 15.732], [6.447, 4.191, 12.833], [0.503, 7.882, 14.44], [9.802, 6.65, 16.157], [6.038, 1.591, 18.564], [9.368, 0.56, 13.144], [4.654, 6.423, 21.01], [2.519, 6.663, 16.387], [3.229, 6.248, 17.654], [1.889, 9.171, 13.283], [6.148, 0.53, 16.249], [6.798, 6.434, 19.13], [6.982, 3.983, 19.771], [1.004, 5.586, 15.11], [7.166, 2.844, 16.671], [9.969, 8.059, 15.623], [0.023, 4.838, 10.259], [7.718, 5.281, 19.52], [7.946, 0.138, 14.714], [0.455, 0.388, 17.509], [4.496, 5.835, 12.452], [10.067, 7.306, 19.126], [0.09, 9.049, 16.61], [6.042, 1.876, 17.063]]}, "structure_after_r2SCAN": {"cell_angstrom": [10.5, 10.5, 30.0], "elements": "O O Si O Si O Si O O O O Si O Si O O Si O O O O O O Si O O O O Si O O O Si Si Si O O Si O O Si O Si O O Si Si O O Si O Si Si O Si Si O O O O O O O O O O O Si O O Si Si Hf O O Hf O Hf Hf O O O O O O Hf O Hf O O O O O Hf Hf O Hf Hf O O Hf Hf O O Hf Hf Hf O O Hf O Hf O O O O O O Hf Hf O O O Hf O Hf O O O O O O O O O O O O Hf O O O Hf Hf O O O O O O O O P Gd O O O Gd O P O P Gd Gd O O O P", "tags": "111000110001001010101111110011110111101001001100010100001011100110110101222222112212222211212222122111211211212111222212121211211121111121121121111111111111111111111111", "positions_angstrom": [[7.219, 2.923, 10.574], [3.388, 5.686, 10.064], [0.438, 6.139, 10.955], [10.055, 2.446, 9.19], [4.059, 4.326, 6.24], [10.076, 6.903, 8.031], [3.259, 6.245, 11.536], [8.778, 2.857, 12.772], [9.13, 8.247, 6.153], [6.52, 6.773, 7.994], [8.006, 0.011, 6.085], [4.386, 8.902, 10.786], [5.602, 4.932, 6.174], [1.937, 6.441, 5.932], [1.131, 7.259, 9.999], [5.473, 0.71, 6.822], [6.082, 5.489, 12.108], [7.048, 4.171, 8.226], [8.342, 8.966, 12.25], [9.766, 10.467, 7.938], [8.95, 0.35, 10.406], [5.57, 8.08, 10.14], [3.498, 9.618, 9.655], [3.415, 0.753, 9.61], [4.791, 3.545, 9.677], [9.658, 6.643, 11.826], [3.003, 5.303, 5.394], [2.064, 6.485, 7.557], [9.527, 10.025, 11.655], [4.828, 2.049, 16.382], [2.071, 3.446, 9.614], [7.06, 6.735, 12.496], [3.913, 1.186, 6.666], [8.256, 7.444, 11.635], [6.36, 3.952, 9.664], [4.787, 9.906, 12.035], [1.725, 5.992, 12.128], [9.46, 9.825, 6.448], [6.361, 5.349, 10.52], [7.665, 1.368, 8.279], [1.809, 9.397, 6.189], [8.045, 7.668, 10.039], [6.841, 5.403, 7.171], [6.835, 9.361, 8.198], [0.426, 9.325, 11.55], [0.516, 3.752, 8.975], [6.793, 7.977, 9.053], [0.389, 10.054, 5.664], [3.007, 0.001, 5.957], [5.064, 1.024, 11.854], [3.948, 2.685, 5.948], [3.391, 4.264, 9.253], [1.074, 7.456, 8.392], [0.328, 6.162, 5.627], [9.141, 1.09, 8.954], [9.542, 6.713, 6.505], [3.927, 1.942, 12.578], [3.537, 4.511, 7.72], [4.904, 1.14, 10.24], [6.504, 1.409, 12.548], [0.523, 4.255, 7.531], [3.166, 1.264, 8.112], [1.465, 8.93, 7.752], [1.32, 3.104, 12.484], [3.383, 7.885, 11.606], [2.218, 7.992, 5.427], [1.598, 0.809, 13.267], [7.316, 2.84, 12.186], [8.254, 5.712, 6.392], [2.322, 1.138, 10.752], [6.946, 0.243, 7.328], [2.319, 1.856, 12.228], [10.112, 8.398, 23.801], [3.108, 1.901, 22.232], [8.357, 4.305, 24.228], [8.36, 0.491, 22.713], [10.106, 1.903, 22.229], [4.859, 0.491, 22.716], [2.816, 3.002, 16.675], [8.256, 1.09, 20.605], [3.108, 7.149, 22.216], [1.36, 9.543, 24.233], [8.884, 8.369, 15.142], [8.363, 9.547, 24.234], [10.11, 4.622, 22.413], [6.61, 8.4, 23.805], [6.608, 9.876, 22.424], [1.361, 5.737, 22.696], [2.579, 3.672, 14.948], [8.576, 5.379, 20.541], [4.856, 9.547, 24.238], [10.296, 10.051, 19.3], [10.115, 7.149, 22.213], [3.11, 3.154, 23.814], [6.609, 3.158, 23.809], [8.357, 1.861, 24.185], [2.796, 2.621, 20.326], [10.108, 3.156, 23.811], [10.111, 9.876, 22.417], [3.563, 9.434, 14.64], [0.535, 5.091, 18.945], [10.419, 2.17, 13.638], [4.861, 1.859, 24.189], [9.91, 1.82, 18.11], [6.318, 7.479, 20.132], [1.36, 0.49, 22.711], [10.125, 1.44, 20.048], [1.571, 5.776, 20.62], [1.359, 7.101, 24.172], [10.075, 8.28, 20.208], [1.36, 4.299, 24.229], [9.491, 3.069, 16.636], [10.203, 3.723, 14.902], [2.857, 1.663, 18.621], [6.61, 4.623, 22.408], [8.362, 7.107, 24.167], [6.605, 1.902, 22.229], [3.111, 4.62, 22.415], [3.161, 6.958, 19.99], [8.36, 5.74, 22.694], [2.344, 1.101, 16.031], [4.861, 4.304, 24.23], [8.099, 8.344, 20.284], [3.109, 8.398, 23.804], [1.609, 0.781, 20.651], [3.222, 10.082, 19.681], [1.355, 1.856, 24.186], [1.931, 8.564, 20.099], [2.232, 6.006, 18.287], [4.318, 6.98, 18.02], [6.612, 7.152, 22.215], [3.969, 4.568, 17.304], [0.865, 3.294, 20.007], [3.141, 9.693, 17.743], [4.716, 0.68, 20.608], [0.968, 3.826, 17.273], [4.863, 7.106, 24.167], [4.643, 8.6, 20.007], [6.224, 2.066, 20.159], [3.109, 9.874, 22.42], [9.041, 4.58, 18.187], [4.646, 3.254, 20.236], [4.86, 5.738, 22.694], [3.954, -0.034, 16.123], [9.736, 1.223, 15.516], [6.479, 4.093, 12.825], [0.693, 7.762, 14.243], [10.215, 6.315, 15.918], [6.263, 1.263, 18.264], [9.478, 0.453, 13.006], [4.889, 6.078, 20.649], [2.923, 6.377, 15.873], [3.442, 6.01, 17.238], [1.983, 9.13, 13.09], [6.345, 0.269, 15.982], [7.026, 6.098, 18.751], [7.192, 3.646, 19.416], [1.305, 5.326, 14.556], [7.396, 2.577, 16.417], [10.263, 7.769, 15.501], [0.036, 4.798, 10.226], [7.914, 4.96, 19.231], [8.081, -0.28, 14.476], [0.73, 0.143, 17.251], [4.498, 5.743, 12.454], [10.232, 6.906, 18.938], [0.386, 8.705, 16.521], [6.266, 1.627, 16.784]]}, "run_times": ["melt and quench of 2 cells with the learned potential PET-MAD, 64 runs (168 atoms): 2,026 to 5,715 s each on 4 vCPUs (AMD EPYC, Intel Xeon).", "r²SCAN relaxation in VASP, 127 runs (168 atoms): 1,042 to 12,945 s each on 16 vCPUs (AMD EPYC, Intel Xeon).", "HSE06 single point in VASP, 4 runs (168 atoms): 2,112 to 3,821 s each on 16 vCPUs (AMD EPYC)."]}